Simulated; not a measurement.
{"formula": "CsTmCdTe3", "space_group": "Cmcm", "property": "relaxed structure and ground state", "method": {"name": "LDA", "program": "our DFT code", "in_general": "The crystal is relaxed with density functional theory in our DFT code, a plane-wave PAW code, using LDA, the local density approximation, with spin. DFT starts from a learned potential's guess (PET-MAD or PET-OMat) where that lies near the starting structure, and from the starting structure too where the guess goes far. A few collinear magnetic orders are tried wherever a moment survives, and the relaxation keeps the starting symmetry unless such an order lowers it. All this is at 0 K, for perfectly ordered crystals, without zero-point energy, spin–orbit coupling, a Hubbard U or long-range dispersion forces.", "caveats": ["Tm's empty 4f level may really lie below the conduction band, and narrow the gap.", "Holding 4f in the core can leave false steps in formation energy against La and Lu, which keep it in the valence. We haven't measured them in LDA. A frozen 4f shell overstates the lanthanides' contraction. In our r²SCAN tests against measured cells, insulators' volumes were typically 2% too large with Pr or Nd and 1 to 2% too small with Dy to Tm, against 0.5% too large with Y, La or Lu.", "Spin–orbit coupling, which is left out, may narrow this gap. In our tests on 257 tellurides, pooled over methods from PBE and r²SCAN to hybrids and G₀W₀, it took 0.2 eV off the gap in the median, and up to 0.6.", "Its PAW files were made for PBE, and in tests two programs' LDA formation energies typically differed by 0.01 eV per atom, and by 0.02 in oxides.", "Our PAW files hold the 4f electrons of Tm in the core, as those of a trivalent ion, so its 4f moments and levels are left out unless a method treats that shell by name."]}, "notes": ["Tm is calculated as trivalent, with its 4f electrons held in the core, so their moment and levels are left out. Its PAW file is pslibrary's, regenerated by Quantum ESPRESSO 7.5's atomic code with an added f projector that was set by agreement with VASP.", "Holding 4f in the core can leave false steps in formation energy against La and Lu, which keep it in the valence. We haven't measured them in LDA. A frozen 4f shell overstates the lanthanides' contraction. In our r²SCAN tests against measured cells, insulators' volumes were typically 2% too large with Pr or Nd and 1 to 2% too small with Dy to Tm, against 0.5% too large with Y, La or Lu. Tm's empty 4f level may really lie below the conduction band, and narrow the gap."], "structure": {"cell": {"a": 4.361, "b": 16.34, "c": 11.4}, "sites": [["Cs", "4c", 0, 0.2494, 0.25], ["Tm", "4a", 0, 0, 0], ["Cd", "4c", 0, 0.5404, 0.25], ["Te", "4c", 0, 0.9334, 0.25], ["Te", "8f", 0, 0.375, 0.5424]], "relaxed_in": "LDA", "starting_structure": "a measured one from the Crystallography Open Database", "before_relaxation": {"space_group": "Cmcm", "cell": {"a": 4.457, "b": 16.824, "c": 11.696}, "sites": [["Cs", "4c", 0, 0.2519, 0.25], ["Tm", "4a", 0, 0, 0], ["Cd", "4c", 0, 0.5409, 0.25], ["Te", "4c", 0, 0.9363, 0.25], ["Te", "8f", 0, 0.3774, 0.5439]]}}, "values": {"volume_Å3_per_atom": 33.85, "density_g_per_cm3": 6.52, "formation_energy_eV_per_atom": -1.063, "band_gap_eV": 1.24, "least_direct_gap_eV": 1.31, "magnetic_order_without_4f_moments": "none"}, "measured": ["Measured at an unlisted temperature: a = 4.457 Å, b = 16.824 Å and c = 11.696 Å (Liu et al., Inorganic Chemistry, 2008; COD 4304180). The relaxed volume is 7.4% smaller. In the measured cell, the relaxed fractional coordinates put every atom within 0.05 Å of its measured place."], "notes_on_the_results": {"notes": ["Relaxed CsTmCdTe₃: space group Cmcm, 12 atoms in the primitive cell, 33.85 Å³ per atom, 6.52 g/cm³", "Neighbours: Cs has 8 Te (2 at 3.71, 4 at 3.81 and 2 at 3.91 Å). Tm has 6 Te (4 at 3.03 and 2 at 3.05 Å) [TmTe₆ octahedron, angles 85 to 95°]. Cd has 4 Te (2 at 2.74 and 2 at 2.79 Å) [CdTe₄ tetrahedron, angles 103 to 119°]. Te1 has 2 Cd at 2.79 Å, 2 Tm at 3.05 Å and 2 Cs at 3.71 Å. Te2 has 1 Cd at 2.74 Å, 2 Tm at 3.03 Å and 3 Cs (2 at 3.81 and 1 at 3.91 Å). The shortest Tm–Cd distance is 3.65 Å.", "Formation energy: −1.063 eV per atom, from bcc Cs (space group Im-3m), hcp Tm (space group P6_3/mmc), hcp Cd (space group P6_3/mmc) and trigonal Te (space group P3_121).", "Magnetism: no moments survive from a start with parallel spins. Tm's 4f moment is left out, since its 4f electrons are held in the core.", "Band gap (LDA): 1.24 eV, indirect, from Γ to the zone-boundary point k = (0, 1, 0). The least direct gap is 1.31 eV, at Γ. Spin–orbit coupling, which is left out, may narrow this gap. In our tests on 257 tellurides, pooled over methods from PBE and r²SCAN to hybrids and G₀W₀, it took 0.2 eV off the gap in the median, and up to 0.6. Here k is in the reciprocal axes of the conventional cell."]}, "run_times": {"this_calculation": ["Our DFT code, LDA single point, 2 runs (12 atoms): 13 s (120 k-points) and 38 s (24 k-points, spin-polarised) on 4 vCPUs.", "Our DFT code, LDA relaxation (12 atoms, 24 k-points, 11 steps): 2.8 min on 4 vCPUs (Intel Xeon).", "Our DFT code, LDA single point with band energies, 2 runs (12 atoms, 24 k-points): 9 s (bands at 8 k-points) and 19 s (bands at 49 k-points) on 4 vCPUs (AMD EPYC).", "Together these used 17 vCPU-minutes."]}}